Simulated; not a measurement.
{"formula": "Y3Mg3Pd2Au", "space_group": "P-62m", "property": "orbital make-up of the electronic states", "method": {"name": "r²SCAN, with Löwdin's projections of the states", "program": "our DFT code", "known_error": "In our tests on 61 crystals, our DFT code and VASP agreed within 0.05 eV on a centre and 1 point on a share nine times in ten, but another choice of orbitals often changes a share by 10 to 60% of itself, and typically moves a centre by 0.1 eV, or by 0.3 for an early metal's d and 0.7 for a metal's p."}, "notes": ["Our DFT code projects the states on free atoms' orbitals, made orthogonal by Löwdin's method, and our own script averages over energy, so counts and shares are approximate.", "A shell's centre is the mean energy of the middle 80% of its filled states, over all its element's atoms, and its marks are the means around their 10% and 90% points. Its count includes its share of the bonds, so a formally empty shell has one too.", "Energies are from the Fermi level, and states are counted down to −12 eV, or −17 for Y 4d. A shell may have gaps between its marks, so its centre is a mean and needn't be a level. Weight in a distant band can pull a mark far out, and the centre too.", "Densities of states are of both spins, and are converged to about 5%, except beside narrow peaks and in dips. Those at the Fermi level are averaged over about 0.1 eV, so beside a steep edge they take in its tail.", "The rest of the states lies in shells that aren't named, such as most elements' outer s, or in no orbital, as between the atoms. Most metals' empty p shells aren't projected on, so their neighbours' counts and shares take in part of that weight.", "The d shell of Y is wide enough to take in part of the neighbours' states, so its weight in the filled states and at the Fermi level can be too high.", "These states are calculated without spin–orbit coupling, which would split Au 5d."], "values": {"filled_shells": {"Y 4d": {"electrons_per_atom": 2.2, "centre_eV": -1.98, "lower_mark_eV": -4.4, "upper_mark_eV": -0.2}, "Pd 4d": {"electrons_per_atom": 9.4, "centre_eV": -3.43, "lower_mark_eV": -3.8, "upper_mark_eV": -2.8}, "Au 5d": {"electrons_per_atom": 9.7, "centre_eV": -5.4, "lower_mark_eV": -5.7, "upper_mark_eV": -4.8}}, "states_at_the_fermi_level_per_eV_per_atom": 0.81, "mean_states_per_eV_per_atom_in_ranges_from_the_fermi_level": {"−1.5 to 0 eV": 0.46, "−0.3 to 0 eV": 0.68, "0 to 0.3 eV": 0.79, "0 to 1.5 eV": 0.65}, "shares_at_the_fermi_level_percent": {"Y 4d": 57, "Pd 4d": 4, "Au 5d": 1, "the rest": 38}, "states_at_the_fermi_level_per_eV_per_atom_of_its_element": {"Y 4d": 1.4, "Pd 4d": 0.14, "Au 5d": 0.078}}, "structure": {"cell": {"a": 7.443, "c": 4.119}, "sites": [["Y", "3f", 0.4136, 0, 0], ["Mg", "3g", 0.7524, 0, 0.5], ["Pd", "2d", "1/3", "2/3", 0.5], ["Au", "1a", 0, 0, 0]], "relaxed_in": "r²SCAN", "starting_structure": "a calculated one from the Open Quantum Materials Database"}, "ground_state": {"method": "r²SCAN", "program": "our DFT code", "energy_above_hull_meV_per_atom": 8, "magnetic_order": "none"}, "notes_on_the_results": {"notes": ["Within 1.5 eV of the Fermi level the density of states, per eV and atom and averaged over about 0.1 eV, is highest (0.86) at +0.05 eV. Within 1.5 eV of the Fermi level it is lowest (0.24) at −1.05 eV."]}, "run_times": {"this_property": ["Our DFT code, r²SCAN single point with density of states (9 atoms, 324 k-points, 1,600-point k-mesh for the density of states): 22 s on 16 vCPUs (AMD EPYC)."]}}